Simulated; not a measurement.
{"formula": "Sr2Pt4AuSi3", "space_group": "P-4m2", "property": "relaxed structure and formation energy", "method": {"name": "r²SCAN", "program": "our DFT code", "known_error": "On alloys and other crystals with few anions or none in our tests, it missed measured formation enthalpies by 0.05 eV per atom and volumes by 1.5% on average. Its competing phases and elements may have used any of our builds. Put on one zero, their energies agreed within 0.13 meV per atom in nine of ten, but about one magnetic run in fifty ended in another state."}, "notes": ["A learned potential took the relaxation's first steps, and DFT finished it. No distortion of lower symmetry was looked for, except any that an order of spins or orbitals brings, so the crystal may be unstable against one.", "The values with spin–orbit coupling rest on a further run, with no atom moved. All the others leave it out. In our tests on six compounds, our DFT code and VASP differed by 0.01 eV per atom on average in the coupling's effect on the formation energy.", "The hull is built from a list of measured and predicted phases of these elements, in the same method. Most of those were relaxed by a learned potential and then loosely by DFT, which in a few left the potential's cell as it was.", "In our tests the cohesive energies of 22 transition metals missed by 0.4 eV per atom on average, and a compound carries its elements' errors in proportion.", "The states at the Fermi level are averaged over about 0.1 eV.", "A label such as Pt1 counts that element's sites, in the structure's order.", "The formation energy is relative to fcc Sr (ferromagnetic in r²SCAN, unlike the real metal; the moments lower that metal by about 8 meV per Sr atom), fcc Pt, fcc Au and diamond Si.", "Our list of phases has no other structure of this formula, so none was compared."], "values": {"formation_energy_eV_per_atom": -0.851, "energy_above_hull_meV_per_atom": 94, "cohesive_energy_eV_per_atom": 5.23, "band_gap_eV": 0.0, "states_at_fermi_level_per_eV_per_atom": 0.45, "unenhanced_sommerfeld_coefficient_mJ_per_K2_per_mol_of_atoms": 1.06, "density_g_per_cm3": 10.71, "volume_Å3_per_atom": 19.18, "magnetic_order": "none", "formation_energy_with_spin_orbit_eV_per_atom": -0.83, "band_gap_with_spin_orbit_eV": 0.0, "states_at_fermi_level_with_spin_orbit_per_eV_per_atom": 0.46, "dimensions_of_bonding": 3, "is_polar": false, "nearest_neighbours_Å": {"Pt–Si": 2.34, "Pt–Au": 2.65, "Sr–Pt": 3.25}, "neighbours": {"Sr": "8 Pt (4 at 3.25 and 4 at 3.35 Å), 2 Au at 3.29 Å and 6 Si (2 at 3.29 and 4 at 3.40 Å) [1 more Si at 3.68 Å]", "Pt1 and Pt2": "4 Si at 2.48 Å, 4 Pt at 3.10 Å and 4 Sr at 3.35 Å", "Pt3": "3 Si (1 at 2.34 and 2 at 2.65 Å), 2 Au at 2.65 Å and 4 Sr at 3.25 Å", "Au": "4 Pt at 2.65 Å, 4 Si at 3.10 Å and 4 Sr at 3.29 Å [distorted cuboctahedron]", "Si1": "4 Pt at 2.65 Å, 4 Au at 3.10 Å and 4 Sr at 3.29 Å [distorted cuboctahedron]", "Si2": "5 Pt (1 at 2.34 and 4 at 2.48 Å) and 4 Sr at 3.40 Å [1 more Sr at 3.68 Å]"}, "shortest_distances_of_other_pairs_Å": {"Si–Si": 3.86}, "lowest_mixture_of_other_formulas": [{"formula": "Sr2Pt7Si4", "space_group": "Pnma", "share_of_atoms": 0.433, "formation_energy_eV_per_atom": -0.942, "structure_is_by_analogy": true}, {"formula": "SrPt2Si2", "space_group": "C2/c", "share_of_atoms": 0.417, "formation_energy_eV_per_atom": -1.004, "structure_is_from": "our own calculations"}, {"formula": "SrAu2", "space_group": "Imma", "share_of_atoms": 0.15, "formation_energy_eV_per_atom": -0.793, "structure_is_from": "the Materials Project"}], "energy_above_that_mixture_meV_per_atom": 94}, "structure": {"cell": {"a": 4.391, "c": 9.948}, "sites": [["Sr", "2g", 0, 0.5, 0.2543], ["Pt", "1a", 0, 0, 0], ["Pt", "1b", 0.5, 0.5, 0], ["Pt", "2g", 0, 0.5, 0.6495], ["Au", "1c", 0.5, 0.5, 0.5], ["Si", "1d", 0, 0, 0.5], ["Si", "2g", 0, 0.5, 0.8845]], "relaxed_in": "r²SCAN", "before_relaxation": {"source": "a calculated one from the Alexandria database", "space_group": "P-4m2", "cell": {"a": 4.404, "c": 10.1}, "sites": [["Sr", "2g", 0, 0.5, 0.254], ["Pt", "1a", 0, 0, 0], ["Pt", "1b", 0.5, 0.5, 0], ["Pt", "2g", 0, 0.5, 0.6522], ["Au", "1c", 0.5, 0.5, 0.5], ["Si", "1d", 0, 0, 0.5], ["Si", "2g", 0, 0.5, 0.885]]}}, "notes_on_the_results": {"notes": ["No lower state came from starting with parallel or opposed spins."]}, "run_times": {"relaxation_and_ground_state": ["The learned potential PET-MAD, first guess at the structure, which DFT may not use (10 atoms): 11 s on 4 vCPUs (AMD EPYC).", "Our DFT code, r²SCAN single point, 11 runs (10 atoms): from 15 s (192 k-points, spin-polarised, light settings) to 42 s (486 k-points) on 4 vCPUs (Intel Xeon), summing to 4.9 min.", "Our DFT code, r²SCAN single point, 2 runs (20 atoms, spin-polarised, light settings): 25 s (96 k-points) and 28 s (98 k-points) on 16 vCPUs.", "Our DFT code, r²SCAN relaxation (10 atoms, 196 k-points, 4 steps): 25 s on 4 vCPUs (Intel Xeon).", "Our DFT code, r²SCAN relaxation (10 atoms, 486 k-points, 5 steps): 18 s on 16 vCPUs (AMD EPYC).", "Our DFT code, r²SCAN single point with band energies (10 atoms, 256 k-points, bands at 126 k-points): 21 s on 16 vCPUs (Intel Xeon).", "Our DFT code, r²SCAN single point with density of states (10 atoms, 147 k-points, 1,176-point k-mesh for the density of states): 17 s on 16 vCPUs (Intel Xeon).", "Our DFT code, r²SCAN+SOC single point with density of states (10 atoms, 147 k-points, 1,176-point k-mesh for the density of states): 49 s on 16 vCPUs (Intel Xeon).", "Together these used 64 vCPU-minutes."]}}